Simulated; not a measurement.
{"subject": "InP with Si on 3.7% of the P sites (7.3×10²⁰ cm⁻³)", "series": ["Dopants on 3.7% of the P sites of InP (7.3×10²⁰ cm⁻³)", "Si on P in InP"], "host": {"name": "InP", "space_group": "F-43m", "conventional_vectors_ang": {"a": [5.886, 0.0, 0.0], "b": [0.0, 5.886, 0.0], "c": [0.0, 0.0, 5.886]}, "about": "Its lattice was relaxed beforehand in our DFT code, with r²SCAN+rVV10.", "conduction_edge_at": "Γ", "valence_edge_at": "Γ"}, "cell": {"about": "One neutral dopant in a periodic cell with the undoped lattice, so the dopants form an ordered array, all of them substitutional, with no pairs, clusters or compensating defects. It doesn't show whether so much can be dissolved, or how much of it would be active in a real sample. In particular, one neutral dopant can't form a negative DX centre by taking another's electron.", "formula": "In27P26Si", "nearest_dopants_apart_ang": 12.5, "vectors_ang": [[0.0, 8.829, 8.829], [8.829, 0.0, 8.829], [8.829, 8.829, 0.0]]}, "structure": {"method": "r²SCAN in VASP 6.6.1 (our patched build), on a k-mesh of 3×3×3, through Γ, with our own optimiser. PBEsol first relaxed 6 starts with no symmetry in a cell of 64 atoms: the dopant on its site, with its neighbours moved out or in, with a bond broken in either of two ways, and shaken. r²SCAN then relaxed the lowest few there, each with the symmetry that it nearly had, and the best once more with no symmetry and a bond stretched. The lowest, and up to three others that might be lower at this concentration, were then relaxed in this cell. A form with less symmetry is taken only if it's lower by about 0.03 eV. In r²SCAN, a dopant whose valence differs from the replaced atom's began with a moment, and unless one is given lost it, or was lower without it. A hybrid's own relaxation, which wasn't run, might trap a carrier that this leaves free.", "site": "P site, beside 4 In", "point_group": "-43m", "keeps_the_site's_symmetry": true, "dopant's_move_ang": 0.0, "bonds_ang": ["In 2.542", "In 2.542", "In 2.542", "In 2.542"], "the_replaced_atom's_bonds_ang": ["In 2.549", "In 2.549", "In 2.549", "In 2.549"], "atoms_near_the_dopant_ang": ["Si 0.000 0.000 0.000", "In -1.468 1.468 1.468", "In 1.468 -1.468 1.468", "In -1.468 -1.468 -1.468", "In 1.468 1.468 -1.468", "P 2.949 2.949 -0.006", "P -2.949 -2.949 -0.006", "P 2.949 -0.006 2.949", "P 0.006 -2.949 2.949", "P -2.949 -0.006 -2.949", "P 0.006 2.949 -2.949", "P -0.006 2.949 2.949", "P -2.949 0.006 2.949", "P -2.949 2.949 0.006", "P -0.006 -2.949 -2.949", "P 2.949 0.006 -2.949", "P 2.949 -2.949 0.006"]}, "lattice_strain": {"method": "r²SCAN in VASP 6.6.1 (our patched build): the doped cell's stress, less the undoped cell's and corrected for the plane waves' cutoff and the forces left on its atoms, over the host's stiffness. This is the strain that would free the cell, to first order, averaged over the dopant's orientations. It includes the free carriers' own effect. The bands below are at the undoped lattice, and the gap's further change is the undoped host's under this strain, in r²SCAN.", "known_error": "Against measured lattices, for 17 dopants in Si, Ge, diamond, GaAs, GaSb and two oxides, the median error in the strain over the dopants' density was 0.25 Å³, or 9%, with every sign right, which passed our check. In those oxides, Nb's in SrTiO₃ was 1% too large, and Sn's in In₂O₃ 37% too small. It has no layered host.", "mean_linear_strain_percent": 0.093, "linear_strain_over_the_dopants'_density_ang3": 1.28, "gap's_further_change_eV": -0.016}, "bands": {"method": "Each method is a self-consistent run in VASP 6.6.1 (our patched build) on the structure above, with a Gaussian smearing of 0.08 eV and no spin–orbit coupling. Our own script unfolds its orbitals by projecting them on the host's Bloch states. A doped cell's band edge is where most of the weight of the host's edge state has gone, so the dopant's own states may lie in the gap beyond it. Where the dopant splits degenerate states, an edge or valley is the mean of those that fold onto one k-point of the cell. Changes are from the same cell with no dopant, and an edge's own shift is against the mean potential at the cores of the host's atoms beyond the dopant's neighbours. A share on an atom is that of the weight within all the atoms' spheres. Carriers count as free where over half of their orbital (or 35%, if that gives a whole number of them) lies on the host's few states nearest the edge, or nearly all on its nearest dozen, and the edge itself holds some. Two filled orbitals that share one such state evenly count as one. The plane waves reach 330 eV, with the PAW files In_d_GW, P_GW and Si_GW. The undoped host's Fermi surface for that many carriers comes from fine k-meshes of its primitive cell, in the same method, at 0 K, and gives the rigid bands' values. The unfolded band's shift and slope at 4 pairs of k-points then give the values with the dopant, and those with the same carriers in a uniform background in its place. Those points lie away from the array's Bragg planes, on HSE06's surface for the nearest of 0.5, 1, 2 or 3 carriers in the cell. An ordered array also slows an orbital just by mixing in the host's states that it folds nearby, as a random alloy wouldn't. So the slope is divided by that which the same mixture of up to 14 of the nearest would have in the rigid bands. The Fermi level and the edges keep the array's repulsion between those states, except among nearly level ones, whose mean is taken. The optical mass is ne²/ε₀ωp², with ωp unscreened, so a measured plasma edge lies lower by about √ε∞. It has no enhancement by phonons. None of these functionals has the carriers' dynamical screening, which narrows a real doped crystal's gap, and only the hybrid has part of their exchange. The absorption edge is the lowest vertical transition that the carriers don't block, whether or not it's allowed, with no excitons or band tails. The band that holds no carriers is taken to shift as its edge does.", "known_error": "The masses missed our check against measured plasma energies: for 10 pairs of host and dopant, HSE06's median error was 32%, and the meta-GGAs' 19 to 34%. In HSE06, Mo in In₂O₃ got no mass, and counts as a miss. P in Ge was within 1%, Sn in In₂O₃ about 10% too light, C in GaAs 45% too heavy, and Nb in SrTiO₃ 65% too light. Two labs' masses for Al in ZnO themselves differ by a factor of 1.8. The rise of the absorption edge, or of the Fermi level over the valence edge, missed our check: for 10 donors in oxides and GaN, HSE06's was always above the measured one, by a median of 0.24 eV, or 82%, and the meta-GGAs' by 0.23 to 0.29 eV. It had the right order in 39 of the 41 pairs of one lab's samples that differ by over 0.05 eV. The gap's narrowing by carriers missed our check: for Si in β-Ga₂O₃ and Zn in GaAs, HSE06 gave only about 12% of that inferred from measurements, and the meta-GGAs about 5%. In our tests on F in ZnO and Al in Si, a cutoff of 620 eV with finer grids moved the meta-GGAs' change of gap, Fermi level and mass by at most 1%. For Al in 54 atoms of Si, a finer k-mesh moved HSE06's by 3%, 1% and under 1%. The array's shape matters. For 147 dopants in two shapes of cell, scaled to one concentration, r²SCAN's change of gap differed by a median of 0.012 eV (28% of it), and for one in ten by over 0.04 eV, or more than its own size. Between two shapes of cell, for 120 donors and acceptors in r²SCAN, the dopant's effect on the Fermi level differed by a median of 0.006 eV (2% of its depth), and for one in ten by over 0.04 eV (9%). Its effect on the mass differed by under 4% of the mass for nine in ten. ", "HSE06, a screened hybrid": {"k_mesh": "2×2×2, through Γ", "spin": "It was run without spin.", "outcome": "Each dopant gives 1 free hole to the host's valence band, or 7.3×10²⁰ cm⁻³.", "undoped_gap_eV": 1.401, "gap_change_eV": -0.153, "conduction_edge": {"shift_eV": 0.086, "weight_kept_percent": 97, "on_the_dopant_percent": 0.8}, "valence_edge": {"shift_eV": 0.239, "weight_kept_percent": 79, "on_the_dopant_percent": 9.3, "split_between": [{"shift_eV": -0.384, "weight_percent": 20}, {"shift_eV": 0.239, "weight_percent": 79}]}, "free_holes": {"with_the_dopant": {"fermi_level_below_the_valence_edge_eV": 0.204, "fermi_level_below_the_conduction_edge_eV": 1.452, "absorption_edge's_rise_eV": 0.212, "optical_mass_in_electron_masses": 0.495, "unscreened_plasma_energy_eV": 1.42}, "undoped_in_a_uniform_background": {"gap_change_eV": -0.012, "fermi_level_below_the_valence_edge_eV": 0.211, "absorption_edge's_rise_eV": 0.36, "optical_mass_in_electron_masses": 0.488, "unscreened_plasma_energy_eV": 1.43}, "undoped_with_rigid_bands": {"fermi_level_below_the_valence_edge_eV": 0.204, "absorption_edge's_rise_eV": 0.365, "optical_mass_in_electron_masses": 0.492, "unscreened_plasma_energy_eV": 1.43, "states_at_the_fermi_level_per_eV_cm3": 5.5e+21}}, "band_at_the_fermi_surface": {"slope_over_the_undoped_band's": 0.99, "at_each_pair_of_k_points": [0.99, 1.0, 0.99, 1.0], "with_only_the_seven_nearest_put_down_to_the_array": 0.95, "with_the_array's_own_slowing": 0.8, "weight_kept_percent": 73, "on_the_dopant_percent": 10.0, "mostly_in_its_shell": "p", "on_the_replaced_atom_when_undoped_percent": 2.7}}, "r²SCAN, a meta-GGA": {"k_mesh": "6×6×6, through Γ", "spin": "It was started with a moment, and lost it.", "outcome": "Each dopant gives 1 free hole to the host's valence band, or 7.3×10²⁰ cm⁻³.", "gap_change_eV": -0.11, "conduction_edge": {"shift_eV": 0.084, "weight_kept_percent": 96, "on_the_dopant_percent": 0.7}, "valence_edge": {"shift_eV": 0.194, "weight_kept_percent": 81, "on_the_dopant_percent": 8.7, "split_between": [{"shift_eV": -0.379, "weight_percent": 18}, {"shift_eV": 0.195, "weight_percent": 81}]}, "free_holes": {"with_the_dopant": {"fermi_level_below_the_valence_edge_eV": 0.191, "fermi_level_below_the_conduction_edge_eV": 1.157, "absorption_edge's_rise_eV": 0.238, "optical_mass_in_electron_masses": 0.516, "unscreened_plasma_energy_eV": 1.39}, "undoped_in_a_uniform_background": {"gap_change_eV": 0.014, "fermi_level_below_the_valence_edge_eV": 0.195, "absorption_edge's_rise_eV": 0.367, "optical_mass_in_electron_masses": 0.511, "unscreened_plasma_energy_eV": 1.4}, "undoped_with_rigid_bands": {"fermi_level_below_the_valence_edge_eV": 0.196, "absorption_edge's_rise_eV": 0.354, "optical_mass_in_electron_masses": 0.508, "unscreened_plasma_energy_eV": 1.4, "states_at_the_fermi_level_per_eV_cm3": 5.7e+21}, "rigid_bands'_change_with_spin_orbit_coupling": {"fermi_level's_depth_eV": 0.027, "optical_mass_percent": 8}}, "band_at_the_fermi_surface": {"slope_over_the_undoped_band's": 0.99, "at_each_pair_of_k_points": [0.98, 0.99, 0.98, 0.99], "with_only_the_seven_nearest_put_down_to_the_array": 0.94, "with_the_array's_own_slowing": 0.81, "weight_kept_percent": 75, "on_the_dopant_percent": 9.4, "mostly_in_its_shell": "p", "on_the_replaced_atom_when_undoped_percent": 2.7}}, "TASK, a meta-GGA made for band gaps": {"k_mesh": "6×6×6, through Γ", "spin": "It was started with a moment, and lost it.", "outcome": "Each dopant gives 1 free hole to the host's valence band, or 7.3×10²⁰ cm⁻³.", "gap_change_eV": -0.132, "conduction_edge": {"shift_eV": 0.08, "weight_kept_percent": 95, "on_the_dopant_percent": 0.6}, "valence_edge": {"shift_eV": 0.212, "weight_kept_percent": 81, "on_the_dopant_percent": 8.8, "split_between": [{"shift_eV": -0.403, "weight_percent": 18}, {"shift_eV": 0.213, "weight_percent": 80}]}, "free_holes": {"with_the_dopant": {"fermi_level_below_the_valence_edge_eV": 0.198, "fermi_level_below_the_conduction_edge_eV": 1.88, "absorption_edge's_rise_eV": 0.212, "optical_mass_in_electron_masses": 0.502, "unscreened_plasma_energy_eV": 1.41}, "undoped_in_a_uniform_background": {"gap_change_eV": 0.017, "fermi_level_below_the_valence_edge_eV": 0.204, "absorption_edge's_rise_eV": 0.368, "optical_mass_in_electron_masses": 0.495, "unscreened_plasma_energy_eV": 1.42}, "undoped_with_rigid_bands": {"fermi_level_below_the_valence_edge_eV": 0.205, "absorption_edge's_rise_eV": 0.351, "optical_mass_in_electron_masses": 0.492, "unscreened_plasma_energy_eV": 1.43, "states_at_the_fermi_level_per_eV_cm3": 5.5e+21}}, "band_at_the_fermi_surface": {"slope_over_the_undoped_band's": 0.98, "at_each_pair_of_k_points": [0.97, 0.98, 0.98, 0.99], "with_only_the_seven_nearest_put_down_to_the_array": 0.94, "with_the_array's_own_slowing": 0.81, "weight_kept_percent": 74, "on_the_dopant_percent": 9.6, "mostly_in_its_shell": "p", "on_the_replaced_atom_when_undoped_percent": 2.8}}, "LAK, a meta-GGA made for gaps and bonding": {"k_mesh": "6×6×6, through Γ", "spin": "It was started with a moment, and lost it.", "outcome": "Each dopant gives 1 free hole to the host's valence band, or 7.3×10²⁰ cm⁻³.", "gap_change_eV": -0.128, "conduction_edge": {"shift_eV": 0.081, "weight_kept_percent": 96, "on_the_dopant_percent": 0.7}, "valence_edge": {"shift_eV": 0.209, "weight_kept_percent": 78, "on_the_dopant_percent": 9.9, "split_between": [{"shift_eV": -0.345, "weight_percent": 21}, {"shift_eV": 0.211, "weight_percent": 78}]}, "free_holes": {"with_the_dopant": {"fermi_level_below_the_valence_edge_eV": 0.178, "fermi_level_below_the_conduction_edge_eV": 1.649, "absorption_edge's_rise_eV": 0.189, "optical_mass_in_electron_masses": 0.561, "unscreened_plasma_energy_eV": 1.34}, "undoped_in_a_uniform_background": {"gap_change_eV": 0.011, "fermi_level_below_the_valence_edge_eV": 0.184, "absorption_edge's_rise_eV": 0.337, "optical_mass_in_electron_masses": 0.549, "unscreened_plasma_energy_eV": 1.35}, "undoped_with_rigid_bands": {"fermi_level_below_the_valence_edge_eV": 0.185, "absorption_edge's_rise_eV": 0.327, "optical_mass_in_electron_masses": 0.546, "unscreened_plasma_energy_eV": 1.35, "states_at_the_fermi_level_per_eV_cm3": 6e+21}}, "band_at_the_fermi_surface": {"slope_over_the_undoped_band's": 0.97, "at_each_pair_of_k_points": [0.97, 0.98, 0.97, 0.98], "with_only_the_seven_nearest_put_down_to_the_array": 0.92, "with_the_array's_own_slowing": 0.77, "weight_kept_percent": 71, "on_the_dopant_percent": 11.0, "mostly_in_its_shell": "p", "on_the_replaced_atom_when_undoped_percent": 2.7}}, "agreement": "The methods agree on the number of free carriers. At the undoped lattice the gap narrows in HSE06, r²SCAN, TASK and LAK. Against the rigid bands', the optical mass changes by no more than 8% in HSE06, r²SCAN, TASK and LAK."}, "run_times": ["PBEsol relaxation of a doped cell in VASP, 6 runs (64 atoms): 244 to 414 s each on 8 vCPUs (AMD EPYC, Intel Xeon).", "r²SCAN relaxation of a doped cell in VASP, 3 runs (54 to 64 atoms): 470 to 4,900 s each on 32 vCPUs (AMD EPYC, Intel Xeon).", "r²SCAN relaxation of a doped cell in VASP (54 atoms): 975 s on 16 vCPUs (AMD EPYC).", "r²SCAN bands of the doped cell in VASP, 2 runs (54 atoms): 1,635 to 1,913 s each on 32 vCPUs (Intel Xeon).", "r²SCAN stress of the doped cell in VASP (54 atoms): 3,334 s on 32 vCPUs (AMD EPYC).", "r²SCAN stress of the undoped cell in VASP (54 atoms): 1,468 s on 32 vCPUs (Intel Xeon).", "r²SCAN bands of the undoped cell in VASP (54 atoms): 1,049 s on 32 vCPUs (AMD EPYC).", "r²SCAN bands of the undoped cell with carriers in a uniform background in VASP (54 atoms): 1,362 s on 32 vCPUs (AMD EPYC).", "TASK bands of the doped cell in VASP (54 atoms): 2,025 s on 32 vCPUs (AMD EPYC).", "TASK bands of the undoped cell in VASP (54 atoms): 1,251 s on 32 vCPUs (AMD EPYC).", "TASK bands of the undoped cell with carriers in a uniform background in VASP (54 atoms): 1,278 s on 32 vCPUs (AMD EPYC).", "LAK bands of the doped cell in VASP (54 atoms): 2,350 s on 32 vCPUs (AMD EPYC).", "LAK bands of the undoped cell in VASP (54 atoms): 1,660 s on 32 vCPUs (AMD EPYC).", "LAK bands of the undoped cell with carriers in a uniform background in VASP (54 atoms): 1,590 s on 32 vCPUs (AMD EPYC).", "HSE06 bands of the doped cell in VASP (54 atoms): 5,937 s on 32 vCPUs (Intel Xeon).", "HSE06 bands of the undoped cell in VASP (54 atoms): 7,184 s on 32 vCPUs (AMD EPYC).", "HSE06 bands of the undoped cell with carriers in a uniform background in VASP (54 atoms): 5,454 s on 32 vCPUs (AMD EPYC)."]}